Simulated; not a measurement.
{"formula": "Ba5Sr2Ca12", "space_group": "P-1", "property": "a calculation that gave no result", "of": {"calculation": "the analysis of the shells"}, "method": {"name": "the analysis of the shells, for the crystal as relaxed in r²SCAN", "program": "dft"}, "caution": "The crystal's structure or ground state is in some doubt; see the notes after the results.", "structure": {"cell": {"a": 7.008, "b": 11.232, "c": 24.527, "alpha": 92.67, "beta": 90.83, "gamma": 91.4}, "sites": [["Ba", "2i", 0.2252, 0.0867, 0.3664], ["Ba", "2i", 0.2266, 0.756, 0.2513], ["Ba", "2i", 0.241, 0.4185, 0.1357], ["Ba", "2i", 0.2557, 0.7499, 0.9235], ["Ba", "2i", 0.2664, 0.7443, 0.5771], ["Sr", "2i", 0.1192, 0.1077, 0.8703], ["Sr", "2i", 0.3858, 0.3903, 0.6334], ["Ca", "2i", 0.0281, 0.8233, 0.7729], ["Ca", "2i", 0.0804, 0.4495, 0.3198], ["Ca", "2i", 0.1429, 0.7493, 0.4185], ["Ca", "2i", 0.1984, 0.4049, 0.9682], ["Ca", "2i", 0.2422, 0.4231, 0.474], ["Ca", "2i", 0.2516, 0.0728, 0.0272], ["Ca", "2i", 0.2642, 0.4197, 0.804], ["Ca", "2i", 0.2738, 0.0695, 0.6958], ["Ca", "2i", 0.2934, 0.0903, 0.532], ["Ca", "2i", 0.3572, 0.7491, 0.0834], ["Ca", "2i", 0.4183, 0.0427, 0.1774], ["Ca", "2i", 0.4685, 0.6881, 0.7299]], "relaxed_in": "r²SCAN", "starting_structure": "a calculated one from the Alexandria database"}, "ground_state": {"method": "r²SCAN", "program": "dft", "energy_above_hull_meV_per_atom": 56, "magnetic_order": "antiferromagnetic"}, "notes_on_the_results": {"notes": ["The DFT code has no result, since this run didn't finish.", "The remaining notes are on the crystal's structure and ground state.", "The crystal's relaxation began in space group C2/m with 19 atoms in the primitive cell, and didn't keep that symmetry.", "Only some starts reach its moments, and DFT often gives such a metal moments that the real one lacks, so this one's may not be real."]}, "run_times": {"this_calculation": ["r²SCAN single point with density of states, with its SCF unconverged, 2 runs (76 atoms, 60 k-points, 180-point k-mesh for the density of states, spin-polarised): 3.0 to 4.9 h each on 32 vCPUs (Intel Xeon).", "r²SCAN single point with density of states, out of memory (76 atoms, 60 k-points, 180-point k-mesh for the density of states, spin-polarised): 9 s on 32 vCPUs (Intel Xeon).", "Together these used 251 vCPU-hours."]}}